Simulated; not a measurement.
{"formula": "CaPtO3", "space_group": "R-3", "property": "refractive index and optical absorption", "method": {"name": "r²SCAN by independent particles, moved to HSE06's gap, without excitons, local fields, phonons or spin–orbit coupling", "program": "dft", "known_error": "In our tests on 54 crystals with direct gaps over 1.2 eV, it missed the refractive index measured below the gap by 3% on average, while Abbe numbers were about a quarter too high, and absorption near the edge was often only half the measured."}, "notes": ["If p, d or f levels of Pt form a band edge, spin–orbit coupling mixes them, which can brighten a weak or forbidden transition, though not one that parity forbids.", "If this gap lies between the filled and the empty d levels of Pt, excitations within that shell can absorb light far below it.", "The onsets share the error of HSE06's gap. We have no test on such crystals, and in our tests on nine compounds of Pd, Pt or Ir without moments, none an oxide, fluoride or chloride, HSE06 missed the measured gap by 0.3 eV on average, either way.", "Coordinates of k are in the reciprocal axes of the conventional cell.", "The remaining notes are on the crystal's structure and ground state.", "In our tests on compounds of Rh, Ir, Pd, Pt or Au with oxygen or a halogen, the gap in r²SCAN was typically 30 to 50% narrower than HSE06's, which may itself be too wide."], "values": {"refractive_index_at_long_wavelengths": 2.24, "electronic_permittivity": 5.01, "refractive_index_at_589_nm": 2.33, "refractive_index_at_589_nm_by_polarisation": {"across c": 2.39, "along c": 2.19}, "birefringence_at_long_wavelengths": 0.177, "birefringence_at_589_nm": 0.206, "abbe_number": 18, "onset_of_direct_absorption_at_1_per_μm_eV": 3.46, "onset_above_band_gap_eV": 0.03, "onset_of_direct_absorption_at_10_per_μm_eV": 3.73, "direct_absorption_at_589_nm_per_μm": 0, "efficiency_of_an_ideal_solar_cell_0.5_μm_thick_by_direct_absorption_percent": 1.4}, "structure": {"cell": {"a": 5.434, "c": 14.948}, "sites": [["Ca", "6c", 0, 0, 0.1375], ["Pt", "6c", 0, 0, 0.3386], ["O", "18f", 0.0162, 0.3765, 0.9274]], "relaxed_in": "r²SCAN", "starting_structure": "a calculated one from the Open Quantum Materials Database"}, "ground_state": {"method": "r²SCAN", "program": "dft", "energy_above_hull_meV_per_atom": 76, "magnetic_order": "none"}, "notes_on_the_results": {"notes": ["Every transition is moved up by 1.34 eV, which makes the least direct gap 3.46 eV, as in HSE06. The band gap in HSE06 is 3.43 eV, and without phonons nothing is absorbed between the two.", "The transition across r²SCAN's least direct gap, at a point near k = (0.23, 0.39, 0.03), is weak: its Kane energy 2|p|²/m is 0.05 eV, as a mean over polarisations (0.02 across c and 0.10 along c). The first transition at that point whose mean Kane energy is 1 eV or more lies 2.98 eV higher.", "Up to 10 eV, the mean ε₂, smoothed by 0.1 eV, has peaks of 2.5 at 4.8 eV, 13 at 7.0 eV and 3.9 at 8.6 eV.", "The remaining notes are on the crystal's structure and ground state.", "The crystal lies 76 meV per atom above another structure of this formula, a measured one (COD 9010961) in space group Cmcm."]}, "run_times": {"this_property": ["HSE06 single point with band energies (10 atoms, 81 k-points, bands at 5 k-points): 12 s on 16 vCPUs (AMD EPYC).", "r²SCAN single point with independent-particle optics (10 atoms, 5×5×5 k-mesh, 95 bands, k·p interpolation between the k-points): 27 s on 4 vCPUs (AMD EPYC).", "r²SCAN single point with independent-particle optics (10 atoms, 5×5×5 k-mesh, 1 k-point for the optics, 35 empty bands): 15 s on 4 vCPUs (Intel Xeon).", "Together these used 6.0 vCPU-minutes."]}}